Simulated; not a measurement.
{"formula": "Mg14NbSn", "space_group": "Amm2", "property": "orbital make-up of the electronic states", "method": {"name": "r²SCAN, with Löwdin's projections of the states", "program": "our DFT code", "known_error": "In our tests on 61 crystals, our DFT code and VASP agreed within 0.05 eV on a centre and 1 point on a share nine times in ten, but another choice of orbitals often changes a share by 10 to 60% of itself, and typically moves a centre by 0.1 eV, or by 0.3 for an early metal's d and 0.7 for a metal's p."}, "notes": ["Our DFT code projects the states on free atoms' orbitals, made orthogonal by Löwdin's method, and our own script averages over energy, so counts and shares are approximate.", "A shell's centre is the mean energy of the middle 80% of its filled states, over all its element's atoms, and its marks are the means around their 10% and 90% points. Its count includes its share of the bonds, so a formally empty shell has one too.", "Energies are from the Fermi level, and states are counted down to −17 eV. A shell may have gaps between its marks, so its centre is a mean and needn't be a level. Weight in a distant band can pull a mark far out, and the centre too.", "Densities of states are of both spins, and are converged to about 5%, except beside narrow peaks and in dips. Those at the Fermi level are averaged over about 0.1 eV, so beside a steep edge they take in its tail.", "These states are calculated without spin–orbit coupling, which would split Sn 5p.", "The remaining notes are on the crystal's structure and ground state.", "r²SCAN can give a metal moments that are too large, or that the real one lacks, and can choose the wrong order."], "caution": "Some of these results are doubtful; see the notes after them.", "structure": {"cell": {"a": 10.276, "b": 6.186, "c": 11.022}, "sites": [["Mg", "2a", 0, 0, 0.0004], ["Mg", "2a", 0, 0, 0.5], ["Mg", "4c", 0.2472, 0, 0.6649], ["Mg", "4c", 0.2521, 0, 0.161], ["Mg", "4d", 0, 0.2495, 0.251], ["Mg", "4e", 0.5, 0.2485, 0.2489], ["Mg", "8f", 0.2536, 0.2448, 0.9144], ["Nb", "2b", 0.5, 0, 1.0004], ["Sn", "2b", 0.5, 0, 0.5013]], "relaxed_in": "r²SCAN", "starting_structure": "a calculated one from the Alexandria database"}, "values": {"filled_shells": {"Nb 4d": {"electrons_per_atom": 5.0, "centre_eV": -1.54, "lower_mark_eV": -3.4, "upper_mark_eV": -0.4}, "Sn 5s": {"electrons_per_atom": 1.7, "centre_eV": -7.82, "lower_mark_eV": -8.8, "upper_mark_eV": -3.5}, "Sn 5p": {"electrons_per_atom": 3.9, "centre_eV": -3.08, "lower_mark_eV": -5.3, "upper_mark_eV": -1.0}}, "states_at_the_fermi_level_per_eV_per_atom": 0.39, "mean_states_per_eV_per_atom_in_ranges_from_the_fermi_level": {"−1.5 to 0 eV": 0.43, "−0.3 to 0 eV": 0.39, "0 to 0.3 eV": 0.4, "0 to 1.5 eV": 0.46}, "shares_at_the_fermi_level_percent": {"Nb 4d": 18, "Sn 5p": 4, "the rest": 77}, "states_at_the_fermi_level_per_eV_per_atom_of_its_element": {"Nb 4d": 1.15, "Sn 5s": 0.03, "Sn 5p": 0.27}}, "ground_state": {"method": "r²SCAN", "program": "our DFT code", "energy_above_hull_meV_per_atom": 83, "magnetic_order": "antiferromagnetic"}, "notes_on_the_results": {"notes": ["Within 1.5 eV of the Fermi level the density of states, per eV and atom and averaged over about 0.1 eV, is highest (0.52) at the lower end of that range. Within 1.5 eV of the Fermi level it is lowest (0.34) at −0.70 eV.", "The rest of the states lies in shells that aren't named, such as most elements' outer s, or in no orbital, as between the atoms. At the Fermi level it is so large that the named shells are a poor description. Most metals' empty p shells aren't projected on, so their neighbours' counts and shares take in part of that weight.", "The remaining notes are on the crystal's structure and ground state.", "Learned potentials relaxed some other structures of this formula and put them higher, and DFT didn't calculate them, so one may still be lower.", "In its magnetic order, a distortion strains the crystal by up to 0.4%, which is averaged out in the structure that is given."]}, "run_times": {"this_property": ["Our DFT code, r²SCAN single point with density of states (32 atoms, 96 k-points, 462-point k-mesh for the density of states, spin-polarised): 8.7 min on 16 vCPUs (AMD EPYC)."]}}